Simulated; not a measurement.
{"formula": "ZrTa5C6", "space_group": "C2/m", "property": "electric field gradients and quadrupole couplings", "method": {"name": "r²SCAN", "program": "dft", "known_error": "In our tests on 74 crystals, 83 quadrupole couplings of various elements lay typically 10% from the measured ones, and within 25% four times in five, though small ones can be far off."}, "notes": ["The gradients are for atoms at rest. Vzz is the tensor's principal value of largest size. A coupling is the size of eQVzz/h, for the isotope's tabulated quadrupole moment Q (Stone, IAEA, INDC(NDS)-0833, 2021). A site's number counts its element's sites in the structure's order.", "Spin–orbit coupling is left out, which can move the gradients at and beside Ta. In our tests it moved some heavy elements' by next to nothing, and Bi's in Bi₂Se₃ by over half."], "caution": "Some of these results are doubtful; see the notes after them.", "structure": {"cell": {"a": 5.508, "b": 9.543, "c": 5.509, "beta": 109.46}, "sites": [["Zr", "2a", 0, 0, 0], ["Ta", "2d", 0, 0.5, 0.5], ["Ta", "4g", 0, 0.3332, 0], ["Ta", "4h", 0, 0.1657, 0.5], ["C", "4i", 0.2552, 0, 0.7479], ["C", "8j", 0.2454, 0.3304, 0.7447]], "relaxed_in": "r²SCAN", "starting_structure": "a calculated one from the Alexandria database"}, "values": {"sites": {"Zr": {"Vzz_1e21_V_per_m2": -0.56, "asymmetry": 0.39, "isotope": "91Zr", "quadrupole_coupling_size_MHz": 2.38, "highest_NQR_line_MHz": 0.695}, "Ta1": {"Vzz_1e21_V_per_m2": -6.82, "asymmetry": 0.7, "Vzz_axis": "towards a neighbouring C", "isotope": "181Ta", "quadrupole_coupling_size_MHz": 522, "highest_NQR_line_MHz": 106}, "Ta2": {"Vzz_1e21_V_per_m2": 2.54, "asymmetry": 0.09, "Vzz_axis": "at 60° to its shortest bond (to C)", "isotope": "181Ta", "quadrupole_coupling_size_MHz": 194, "highest_NQR_line_MHz": 41.6}, "Ta3": {"Vzz_1e21_V_per_m2": 3.77, "asymmetry": 0.12, "Vzz_axis": "at 77° to its shortest bond (to C)", "isotope": "181Ta", "quadrupole_coupling_size_MHz": 289, "highest_NQR_line_MHz": 61.8}, "C1": {"Vzz_1e21_V_per_m2": -0.22, "asymmetry": 0.17}, "C2": {"Vzz_1e21_V_per_m2": -0.27, "asymmetry": 0.06}}}, "ground_state": {"method": "r²SCAN", "program": "dft", "energy_above_hull_meV_per_atom": 1, "magnetic_order": "none"}, "notes_on_the_results": {"notes": ["At Ta2, a coarser mesh of k-points changes the gradient by 8%.", "At Ta3, a coarser mesh of k-points changes the gradient by 5%.", "By Löwdin's projections, Ta1's d orbitals hold 3.71 electrons, and dxy + dx²−y² − (dxz + dyz)/2 − dz² is −0.02, with z along the axis of Vzz; Ta2's d orbitals hold 3.69 electrons, and dxy + dx²−y² − (dxz + dyz)/2 − dz² is +0.03, with z along the axis of Vzz; Ta3's d orbitals hold 3.70 electrons, and dxy + dx²−y² − (dxz + dyz)/2 − dz² is +0.02, with z along the axis of Vzz. These counts move charge from anions to cations, so they compare only between sites with like neighbours, and to about 0.03 electron. A positive imbalance makes Vzz more positive, but uneven p orbitals, which aren't counted, often outweigh it.", "At Zr, C1 and C2, a coarser mesh of k-points may change the gradient by up to a quarter, or by 0.04 × 10²¹ V/m² where it is small."]}, "run_times": {"this_property": ["r²SCAN single point with electric field gradients, 2 runs (12 atoms): 7 s (9×9×9 k-mesh) and 11 s (1,470 k-points) on 16 vCPUs (AMD EPYC).", "r²SCAN single point (12 atoms, 9×9×9 k-mesh): 14 s on 16 vCPUs (AMD EPYC).", "Together these used 8.5 vCPU-minutes."]}}